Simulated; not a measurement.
{"material": "amorphous SiO₂/largely crystalline HfO₂ with an oxide layer of 75% In and 25% Mg", "family": "dipole layers between amorphous silica and largely crystalline hafnia", "design": {"dopant": "Mg", "codopant": "In", "share": 75}, "added_cations_1e14_per_cm2": {"In": 5.44, "Mg": 1.81}, "method": "Learned potentials made this structure. NEP89 quenched the two films, and PET-MAD relaxed them, and then, with every mass set to 25 u, melted the middle of the stack at 5000 K, held it at 3200 K for 4.5 ps, cooled it to 1400 K in 9 ps and then to 100 K, and relaxed it. r²SCAN at 500 eV (PAW, Γ point, dipole correction) then relaxed it for up to 12 steps, towards 0.12 eV/Å. Atoms tagged 0 stayed where the potentials put them, and those tagged 2 moved as one body. The undoped stacks' and crystalline oxides' values were calculated beforehand in the DFT code, with the same PAW files. A threshold shift is the vacuum step of a blank, which is the same stack with a layer of HfO₂, less this stack's.", "check_against_measurements": "This method missed its check: for six elements, differences between mean shifts were 0.32 V off, where 0.25 was allowed and predicting no change gives 0.44. That supports a large change's direction, and not its size. The other quantities are unchecked. No measured shift was compared for In.", "limits": "There is no silicon channel, gate metal or fixed charge, and the layer was put at the interface by hand. The potentials have no explicit long-range electrostatics. PET-MAD's energies favour large dipoles more than r²SCAN's do, so it probably exaggerates differences between layers. The slab's free faces can set its gap. The melt's height is fixed by an assumed volume for each oxide, which the added thickness mostly repeats.", "note": "This is one small glass. Its step scatters from glass to glass by 0.6 to 1.2 V, depending on the layer, so only the mean of many is a prediction. A state's shares are as the DFT code divides it among the atoms, and another division would give other shares.", "zero_of_the_shifts": "The blank only adds HfO₂ to HfO₂, which should shift nothing, yet its vacuum step lies 0.26 ± 0.05 V from that of the stack with no layer, for an unknown cause. So the zero of these shifts is unsure by about that much, and those from the blank were mostly more negative than the measured ones.", "threshold_shift_of_all_cells_V": {"mean": -0.276, "standard_error": 0.065, "cells": 128, "mean_from_the_stack_with_no_layer": -0.012}, "r2SCAN": {"vacuum_step_hafnia_less_silica_eV": -1.412, "slab_gap_eV": 3.117, "highest_filled_state_shares": {"Si": 0.01, "O": 0.95, "Hf": 0.01, "In": 0.02, "Mg": 0.0}, "lowest_empty_state_shares": {"Si": 0.03, "O": 0.55, "Hf": 0.03, "In": 0.36, "Mg": 0.04}, "threshold_shift_V": -0.563, "largest_force_left_eV_per_angstrom": 0.069, "dopants": {"In": {"effective_coordination_number": 4.4, "oxygen_bond_angstrom": 2.124, "share_of_its_oxygens_on_Si": 0.5, "share_of_its_oxygens_on_Hf": 0.39}, "Mg": {"effective_coordination_number": 4.41, "oxygen_bond_angstrom": 2.03, "share_of_its_oxygens_on_Si": 0.22, "share_of_its_oxygens_on_Hf": 0.67}}, "Si_O_Si_bridges": 43, "oxygens_on_one_Si": 10, "O_O_bonds": 0}, "structure_from_the_learned_potentials": {"cell_angstrom": [10.5, 10.5, 29.0], "elements": "Si Si O O O Si O Si Si O O Si O O Si O O O O O O Si O O Si Si Si Si O O O Si O O O O Si O Si O O O O O Si O O O Si O O Si O Si O O Si O O O Si O Si O O O O O Si O Si O O O O Hf O Hf O Hf O O Hf O Hf Hf O O Hf O O O Hf O Hf O Hf O O O Hf O Hf O Hf Hf O Hf O O O O O O O O O O O O Hf O O O O Hf Hf O O Hf O O O Hf Hf Hf O Hf O O Hf O O O O In In In Mg O O Mg O O O In In O O O O O In", "tags": "0110110001000111101101101011110110011101111111001001001110100000110001002121111122221222211212122111112211122121112121212212121212222122211122111111111111111111111", "positions_angstrom": [[5.265, 9.789, 6.369], [7.564, 5.773, 9.402], [9.532, 8.742, 16.201], [4.364, 3.748, 6.773], [8.775, 5.512, 10.486], [3.779, 7.712, 13.334], [2.082, 4.79, 7.424], [4.171, 7.804, 8.382], [0.012, 1.104, 7.096], [4.536, 0.7, 11.954], [4.382, 6.175, 8.101], [0.307, 8.926, 6.104], [2.952, 1.602, 7.579], [10.419, 1.764, 13.06], [9.169, 8.354, 11.585], [8.63, 3.719, 13.1], [6.774, 5.322, 12.459], [5.263, 8.869, 7.746], [0.186, 4.057, 11.489], [9.693, 9.859, 12.008], [6.665, 4.502, 8.894], [2.478, 6.792, 10.832], [1.8, 2.932, 9.295], [0.81, 10.486, 6.207], [0.308, 0.145, 12.922], [8.231, 9.89, 6.341], [0.542, 8.655, 15.456], [6.512, 6.826, 11.855], [2.905, 5.269, 11.16], [1.816, 0.15, 12.336], [0.596, 0.721, 8.594], [7.085, 3.687, 12.506], [3.545, 6.748, 14.587], [3.448, 6.298, 5.733], [4.139, 8.991, 5.443], [7.627, 8.017, 12.165], [3.007, 0.952, 11.583], [7.121, 2.993, 10.994], [2.056, 1.378, 8.912], [2.537, 7.59, 12.253], [9.211, 8.298, 9.956], [0.388, 9.809, 14.304], [6.495, 6.707, 10.228], [6.221, 2.867, 13.595], [10.378, 5.185, 10.346], [2.666, 2.54, 11.772], [1.498, 8.148, 5.313], [10.365, 4.466, 8.9], [10.214, 3.37, 12.886], [6.758, 9.815, 5.682], [2.825, 8.132, 7.524], [5.973, 3.355, 9.852], [8.307, 6.558, 8.193], [2.994, 7.885, 5.916], [3.522, 7.684, 9.902], [2.844, 0.549, 10.014], [3.5, 3.934, 11.811], [8.932, 0.849, 6.732], [10.03, 7.213, 12.317], [9.318, 9.075, 5.415], [3.603, 5.219, 6.994], [0.397, 2.699, 6.985], [4.455, 2.186, 7.38], [5.073, 0.924, 6.543], [4.817, 3.781, 10.892], [0.965, 6.436, 10.25], [5.297, 2.321, 8.779], [10.45, 8.149, 7.522], [1.056, 3.74, 8.094], [5.15, 7.374, 12.487], [9.045, 8.014, 8.352], [8.076, 9.159, 7.774], [2.149, 5.802, 23.627], [5.574, 8.71, 16.242], [9.144, 5.802, 23.624], [9.325, 8.672, 18.345], [5.848, 3.461, 16.304], [3.871, 6.212, 19.61], [0.398, 10.049, 18.213], [7.398, 0.746, 19.599], [9.138, 2.992, 23.683], [2.143, 0.551, 23.633], [0.396, 1.843, 23.261], [0.399, 0.59, 21.678], [9.336, 3.5, 18.181], [9.151, 9.681, 22.164], [9.149, 0.553, 23.635], [0.395, 3.316, 21.875], [3.896, 7.092, 23.26], [7.416, 4.763, 18.01], [5.71, 7.226, 19.707], [5.646, 8.242, 23.687], [7.434, 6.13, 19.551], [5.642, 0.551, 23.62], [2.12, 8.74, 18.39], [7.404, 0.584, 21.677], [2.147, 4.429, 22.156], [9.179, 4.671, 19.977], [2.112, 4.703, 19.949], [8.422, 2.827, 16.483], [5.446, 3.666, 18.296], [5.659, 9.98, 19.963], [9.142, 4.427, 22.158], [7.382, 5.838, 21.677], [0.434, 6.07, 19.562], [3.903, 0.919, 19.491], [7.295, 0.003, 17.726], [5.639, 4.431, 22.16], [2.149, 2.994, 23.684], [9.162, 7.2, 19.789], [2.146, 8.244, 23.685], [0.462, 7.518, 18.087], [2.219, 10.015, 20.014], [9.012, 1.979, 19.495], [7.401, 8.562, 21.875], [3.881, 2.355, 17.996], [5.642, 5.8, 23.638], [9.031, 9.918, 19.998], [3.884, 0.582, 21.672], [2.592, 3.75, 16.035], [5.647, 9.673, 22.156], [5.639, 2.992, 23.684], [2.125, 7.264, 19.901], [3.898, 8.558, 21.867], [7.482, 7.756, 17.931], [3.891, 1.842, 23.253], [2.173, 3.522, 18.148], [3.894, 3.306, 21.859], [5.669, 4.745, 20.037], [7.396, 7.091, 23.261], [0.399, 8.562, 21.865], [0.401, 5.839, 21.672], [7.389, 3.312, 21.865], [0.446, 0.969, 19.55], [0.399, 7.095, 23.255], [2.148, 9.68, 22.158], [3.901, 5.835, 21.676], [5.567, 8.709, 18.248], [3.885, 4.911, 18.095], [3.837, 7.624, 18.102], [7.392, 1.845, 23.256], [9.152, 8.242, 23.687], [2.185, 2.026, 19.748], [0.492, 2.316, 17.96], [3.866, 10.11, 17.948], [7.483, 8.33, 15.622], [7.01, 1.319, 15.986], [4.344, 3.002, 14.943], [3.836, 9.678, 15.856], [1.918, 9.006, 16.265], [4.873, 1.004, 15.319], [7.429, 4.551, 15.975], [3.989, 9.208, 13.919], [0.391, 4.821, 17.925], [3.605, 4.214, 13.417], [2.131, 5.342, 14.805], [9.566, 6.149, 13.951], [0.338, 4.407, 14.026], [5.851, 2.033, 19.464], [7.333, 10.256, 14.553], [0.655, 7.069, 14.986], [7.918, 6.293, 15.141], [5.567, 0.057, 13.519]]}, "structure_after_r2SCAN": {"cell_angstrom": [10.5, 10.5, 29.0], "elements": "Si Si O O O Si O Si Si O O Si O O Si O O O O O O Si O O Si Si Si Si O O O Si O O O O Si O Si O O O O O Si O O O Si O O Si O Si O O Si O O O Si O Si O O O O O Si O Si O O O O Hf O Hf O Hf O O Hf O Hf Hf O O Hf O O O Hf O Hf O Hf O O O Hf O Hf O Hf Hf O Hf O O O O O O O O O O O O Hf O O O O Hf Hf O O Hf O O O Hf Hf Hf O Hf O O Hf O O O O In In In Mg O O Mg O O O In In O O O O O In", "tags": "0110110001000111101101101011110110011101111111001001001110100000110001002121111122221222211212122111112211122121112121212212121212222122211122111111111111111111111", "positions_angstrom": [[5.265, 9.789, 6.369], [7.578, 5.768, 9.402], [9.645, 8.905, 16.135], [4.364, 3.748, 6.773], [8.8, 5.532, 10.482], [3.866, 7.805, 13.296], [2.082, 4.79, 7.424], [4.171, 7.804, 8.382], [0.012, 1.104, 7.096], [4.617, 0.777, 11.86], [4.382, 6.175, 8.101], [0.307, 8.926, 6.104], [2.952, 1.602, 7.579], [10.492, 1.848, 13.025], [9.218, 8.431, 11.558], [8.686, 3.771, 13.066], [6.816, 5.346, 12.446], [5.263, 8.869, 7.746], [0.25, 4.134, 11.482], [9.736, 9.949, 11.947], [6.665, 4.502, 8.894], [2.502, 6.828, 10.823], [1.798, 2.932, 9.294], [0.81, 10.486, 6.207], [0.359, 0.234, 12.857], [8.231, 9.89, 6.341], [0.65, 8.789, 15.396], [6.574, 6.858, 11.845], [2.932, 5.3, 11.106], [1.876, 0.213, 12.301], [0.596, 0.721, 8.594], [7.149, 3.716, 12.473], [3.647, 6.877, 14.582], [3.448, 6.298, 5.733], [4.139, 8.991, 5.443], [7.691, 8.052, 12.154], [3.072, 1.008, 11.554], [7.159, 3.003, 10.971], [2.056, 1.378, 8.912], [2.593, 7.606, 12.255], [9.227, 8.328, 9.939], [0.442, 9.905, 14.232], [6.532, 6.725, 10.221], [6.295, 2.872, 13.554], [10.407, 5.228, 10.325], [2.723, 2.591, 11.765], [1.498, 8.148, 5.313], [10.365, 4.466, 8.9], [10.275, 3.453, 12.876], [6.758, 9.815, 5.682], [2.825, 8.132, 7.524], [5.994, 3.349, 9.844], [8.307, 6.558, 8.193], [2.994, 7.885, 5.916], [3.546, 7.724, 9.901], [2.873, 0.573, 10.0], [3.542, 3.99, 11.786], [8.932, 0.849, 6.732], [10.123, 7.32, 12.277], [9.318, 9.075, 5.415], [3.603, 5.219, 6.994], [0.397, 2.699, 6.985], [4.455, 2.186, 7.38], [5.073, 0.924, 6.543], [4.861, 3.823, 10.879], [0.991, 6.478, 10.223], [5.297, 2.321, 8.779], [10.45, 8.149, 7.522], [1.056, 3.74, 8.094], [5.211, 7.409, 12.452], [9.045, 8.014, 8.352], [8.076, 9.159, 7.774], [2.29, 6.094, 23.516], [5.697, 8.893, 16.142], [9.286, 6.094, 23.512], [9.46, 8.92, 18.264], [5.965, 3.613, 16.21], [4.01, 6.465, 19.494], [0.531, 10.3, 18.1], [7.52, 1.016, 19.49], [9.279, 3.285, 23.572], [2.285, 0.844, 23.522], [0.537, 2.136, 23.15], [0.541, 0.882, 21.566], [9.466, 3.76, 18.044], [9.292, 9.973, 22.052], [9.291, 0.846, 23.524], [0.536, 3.609, 21.764], [4.038, 7.384, 23.148], [7.523, 5.008, 17.897], [5.846, 7.498, 19.605], [5.787, 8.534, 23.575], [7.566, 6.398, 19.436], [5.783, 0.844, 23.508], [2.254, 8.984, 18.302], [7.546, 0.877, 21.566], [2.289, 4.722, 22.044], [9.317, 4.945, 19.848], [2.252, 4.97, 19.846], [8.556, 3.086, 16.352], [5.581, 3.908, 18.205], [5.794, 10.246, 19.856], [9.283, 4.72, 22.046], [7.524, 6.13, 21.566], [0.566, 6.322, 19.452], [4.032, 1.164, 19.382], [7.382, 0.265, 17.617], [5.781, 4.724, 22.048], [2.29, 3.286, 23.573], [9.295, 7.47, 19.705], [2.288, 8.536, 23.574], [0.593, 7.766, 17.994], [2.354, 10.284, 19.906], [9.117, 2.253, 19.35], [7.542, 8.855, 21.763], [4.02, 2.594, 17.907], [5.783, 6.092, 23.526], [9.17, 10.207, 19.886], [4.026, 0.875, 21.561], [2.679, 3.902, 15.974], [5.789, 9.966, 22.045], [5.78, 3.284, 23.573], [2.262, 7.523, 19.8], [4.039, 8.851, 21.755], [7.618, 8.003, 17.842], [4.033, 2.135, 23.142], [2.3, 3.752, 18.072], [4.035, 3.598, 21.747], [5.804, 5.021, 19.925], [7.537, 7.384, 23.15], [0.541, 8.855, 21.753], [0.542, 6.132, 21.561], [7.53, 3.604, 21.753], [0.555, 1.224, 19.431], [0.541, 7.388, 23.144], [2.29, 9.972, 22.046], [4.042, 6.128, 21.564], [5.697, 8.965, 18.145], [4.025, 5.149, 17.984], [3.97, 7.871, 17.999], [7.533, 2.138, 23.144], [9.293, 8.534, 23.576], [2.307, 2.279, 19.641], [0.613, 2.564, 17.86], [3.991, 10.348, 17.837], [7.608, 8.545, 15.523], [7.124, 1.565, 15.865], [4.393, 3.113, 14.934], [3.944, 9.821, 15.754], [2.029, 9.185, 16.174], [4.933, 1.131, 15.251], [7.496, 4.775, 15.875], [4.099, 9.319, 13.82], [0.537, 5.074, 17.807], [3.671, 4.311, 13.38], [2.221, 5.477, 14.732], [9.674, 6.28, 13.92], [0.399, 4.507, 14.006], [5.981, 2.302, 19.391], [7.439, 10.463, 14.469], [0.76, 7.198, 14.949], [8.009, 6.495, 15.059], [5.656, 0.228, 13.455]]}, "run_times": ["melt and quench of 2 cells with the learned potential PET-MAD, 64 runs (163 atoms): 2,043 to 5,865 s each on 4 vCPUs (AMD EPYC, Intel Xeon).", "r²SCAN relaxation, 128 runs (163 atoms): 87 to 713 s each on 16 vCPUs (AMD EPYC, Intel Xeon).", "HSE06 single point, 4 runs (163 atoms): 634 to 851 s each on 16 vCPUs (AMD EPYC, Intel Xeon)."]}